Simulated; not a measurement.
{"formula": "Ba2MoO4", "space_group": "I4/mmm", "property": "electron–phonon coupling and superconductivity", "method": {"name": "An attempt at harmonic phonons and their coupling to the electrons by linear response in r²SCAN, without spin–orbit coupling, and then at the isotropic Eliashberg equations, with an assumed μ* of 0.13, the conventional value (arXiv:cond-mat/9604124), which we take at the phonons' root mean square energy", "program": "dft", "known_error": "In our tests on 39 superconductors it gave 0.3 to 5.5 times the measured transition temperature, and typically 1.3 times, on 20 its λ was typically 1.5 times the value inferred from experiment, and a few metals that hardly superconduct, or don't, got transitions of up to 12 K."}, "notes": ["The remaining notes are on the crystal's structure and ground state.", "Without a U, r²SCAN can turn an insulating oxide or halide with moments into a metal.", "r²SCAN can give a metal moments that are too large, or that the real one lacks, and can choose the wrong order."], "caution": "Some of these results are doubtful; see the notes after them.", "values": {"electron_phonon_coupling_lambda": null, "superconducting_temperature_K": null}, "structure": {"cell": {"a": 4.027, "c": 13.547}, "sites": [["Ba", "4e", 0, 0, 0.3526], ["Mo", "2a", 0, 0, 0], ["O", "4c", 0, 0.5, 0], ["O", "4e", 0, 0, 0.1543]], "relaxed_in": "r²SCAN", "starting_structure": "a calculated one, made by putting other elements into a structure from the Materials Project or the Crystallography Open Database and relaxing it with the learned potential PET-OMat"}, "ground_state": {"method": "r²SCAN", "program": "dft", "energy_above_hull_meV_per_atom": 0, "magnetic_order": "antiferromagnetic"}, "notes_on_the_results": {"notes": ["No value is given. The ground state has moments, which a run in PBEsol didn't keep, and this calculation is of the crystal without them.", "The run's numbers follow all the same. They may be far off.", "The DFT code relaxed the crystal again in r²SCAN, where its volume is 1.3% smaller. Linear response gave its harmonic phonons and their coupling to the electrons, on a mesh that stands for a supercell 11 Å wide. The electrons' smearing of 0.4 eV, with which the phonons were calculated, can hide a weak charge-density wave. For the sums over the Fermi surface, the phonons and their coupling were interpolated onto a much denser mesh.", "Coupling: λ = 0.26, with 0.36 states per eV per atom at r²SCAN's Fermi level. The phonons that couple have a logarithmic mean of 31.7 meV and a root mean square of 41.9 meV, so λ⟨ω²⟩ = 450 meV². That product goes inversely as the mass of the atoms that move, so it weighs light atoms most, and compares the strength of scattering only between crystals of like masses. The highest phonon is 79.7 meV.", "Phonons under 35.5 meV give half of λ. By wavevector, the 33% of the zone that couples most strongly gives half. The three lowest of the 21 branches give 10%. By the atoms that move, Ba gives 0.05, Mo gives 0.04 and O gives 0.16.", "Transition: the isotropic Eliashberg equations give none down to 0.1 K with an assumed repulsion of μ* = 0.13, or even 0.10. The anisotropic equations, which let the gap vary over the Fermi surface as it can in a clean crystal, and follow the density of states away from the Fermi level, give 0.12 K.", "The coupling makes the electrons 1 + λ = 1.26 times as heavy, and with that their heat capacity over the temperature is γ = 7.46 mJ/(mol K²) per formula unit. The bands alone give a plasma energy of E = 3.7 eV and a Fermi speed of v = 0.47 × 10⁶ m/s, in the mean over directions. With no isotropic transition, no gap, penetration depth or coherence length is given.", "With an eighth of the points on the mesh for the Fermi surface, λ comes out within 1%. The full mesh's density of states is within 3% of the converged one. The phonons' own mesh wasn't refined. At q = (0.5, 0, 0.5) in the reciprocal axes of the cell that is given, where a distortion would double the primitive cell, the phonons are merely interpolated, so an instability there could be missed.", "The remaining notes are on the crystal's structure and ground state.", "In its magnetic order, a distortion strains the crystal by up to 1.3%, which is averaged out in the structure that is given."]}, "run_times": {"this_property": ["r²SCAN single point, 2 runs (7 atoms): 5 s (100 k-points) and 12 s (800 k-points) on 4 vCPUs (Intel Xeon).", "r²SCAN relaxation (7 atoms, 400 k-points, 6 steps): 17 s on 4 vCPUs (Intel Xeon).", "r²SCAN DFPT electron–phonon coupling with its ground state, Boltzmann resistivity and Eliashberg equations (7 atoms, 432 k-points, 16-point q-mesh, 8,192-point fine k- and q-mesh): 55 min on 60 vCPUs (Intel Xeon).", "Together these used 55 vCPU-hours."]}}